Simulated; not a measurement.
{"formula": "C6H12MnN8O2", "space_group": "C2/c", "property": "phonon spectrum", "method": {"name": "harmonic phonons by finite displacements in r²SCAN+rVV10", "program": "The DFT code for the forces and phonopy 4.13 for the interpolation, with our own scripts for the force constants and sums", "known_error": "In our tests of r²SCAN on magnetic insulators, mostly with a U, the highest optical frequency at Γ, without any longitudinal shift, was typically 1% from the measured one and at worst 35% (17 crystals), and the entropy, which lacks the spins' part, up to 22% too low (4)."}, "notes": ["The force constants are from frozen waves at 6 distinct wavevectors, on a superlattice that is at least 14 Å across.", "The LO–TO splitting is from Born charges and ε∞ found by perturbation theory with PBEsol+U, on the crystal as relaxed in PBEsol+U, with a U of 3.9 eV on Mn, so the longitudinal modes and the highest frequency are less sure than the rest.", "The optical frequencies at Γ are without the shift of the longitudinal modes.", "The sums over the modes are given whether or not the crystal survives to each temperature, and leave out anharmonicity, thermal expansion and the spins' part.", "An instability between the calculated wavevectors could be missed, as could a weak one to a uniform strain.", "The Debye temperature is that of a Debye spectrum with the same mean frequency, and can lie far from the usual one, which rests on the sound waves.", "The dispersion's lines are in the reciprocal axes of the conventional cell, and run from Γ up to the wave that doubles the primitive cell. A point with * is interpolated, which is least sure for the lowest branches, and can make a real mode imaginary. At ζ = 0 the longitudinal modes have their shift for that direction. Only the lowest and the highest modes are listed, and … stands for the rest.", "Wavevectors q are in the reciprocal axes of the conventional cell.", "The remaining notes are on the crystal's structure and ground state.", "r²SCAN makes azides too stable beside N₂. So an azide can seem stable though the real one would release energy by giving off N₂.", "Without a U, the gap in r²SCAN+rVV10 of a compound with moments on an open d shell can be several times too narrow.", "r²SCAN+rVV10 can choose the wrong magnetic order, or give one to a crystal that really has none."], "caution": "Some of these results are doubtful; see the notes after them.", "values": {"has_imaginary_modes": null, "highest_frequency_cm-1": 3380, "optical_frequencies_at_gamma_cm-1": [44, 49, 54, 55, 57, 58, 58, 68, 69, 81, 82, 85, 97, 105, 106, 107, 117, 118, 123, 133, 136, 142, 144, 152, 153, 157, 162, 162, 164, 170, 178, 181, 191, 196, 196, 207, 207, 212, 224, 224, 234, 242, 249, 255, 259, 272, 278, 295, 300, 301, 306, 319, 319, 364, 372, 407, 411, 445, 446, 458, 463, 523, 523, 550, 550, 617, 619, 620, 622, 622, 623, 626, 632, 635, 640, 661, 664, 683, 686, 758, 761, 763, 768, 776, 786, 791, 798, 844, 852, 857, 860, 880, 882, 900, 900, 980, 981, 985, 988, 1005, 1005, 1015, 1020, 1056, 1056, 1103, 1103, 1196, 1197, 1254, 1257, 1288, 1291, 1292, 1296, 1364, 1364, 1365, 1366, 1392, 1393, 1393, 1396, 1422, 1424, 1430, 1434, 1445, 1447, 1448, 1450, 1460, 1467, 1491, 1492, 1573, 1575, 1605, 1606, 1676, 1677, 1679, 1680, 2118, 2127, 2138, 2161, 3010, 3012, 3012, 3013, 3069, 3070, 3075, 3075, 3121, 3124, 3132, 3134, 3136, 3142, 3155, 3156, 3156, 3157, 3158, 3165, 3352, 3352, 3354, 3354], "highest_longitudinal_frequency_at_gamma_cm-1": 3380, "frequencies_at_zone_boundary_cm-1": {"q = (1, 0, 0)": [8, 30, 38, 44, 48, 48, 53, 62, 63, 68, 69, 77, 78, 79, 89, 91, 102, 109, 112, 117, 118, 121, 128, 128, 134, 146, 149, 157, 160, 162, 163, 166, 171, 177, 187, 190, 191, 197, 204, 214, 215, 225, 230, 231, 243, 244, 255, 261, 276, 279, 295, 301, 303, 305, 319, 320, 364, 374, 406, 419, 445, 445, 459, 463, 523, 523, 550, 550, 618, 618, 622, 622, 622, 623, 630, 633, 634, 640, 663, 663, 682, 687, 758, 762, 763, 768, 776, 786, 797, 805, 844, 852, 852, 864, 880, 881, 900, 900, 981, 981, 985, 988, 1005, 1006, 1015, 1020, 1056, 1056, 1103, 1103, 1196, 1199, 1254, 1257, 1288, 1291, 1292, 1296, 1364, 1364, 1365, 1366, 1392, 1393, 1394, 1396, 1422, 1423, 1430, 1434, 1445, 1447, 1449, 1451, 1460, 1467, 1491, 1492, 1574, 1575, 1605, 1606, 1676, 1676, 1679, 1680, 2118, 2127, 2140, 2161, 3011, 3012, 3012, 3013, 3069, 3070, 3075, 3075, 3123, 3128, 3134, 3137, 3142, 3155, 3156, 3156, 3156, 3158, 3162, 3169, 3352, 3352, 3354, 3357], "q = (1/2, 1/2, 0)": [31, 39, 40, 53, 56, 62, 63, 66, 72, 74, 77, 80, 82, 85, 100, 104, 112, 113, 116, 118, 121, 121, 129, 133, 148, 148, 150, 151, 153, 160, 162, 166, 176, 176, 180, 183, 193, 194, 208, 211, 219, 219, 228, 233, 239, 242, 256, 257, 282, 289, 290, 294, 296, 309, 318, 319, 368, 369, 409, 411, 443, 444, 458, 463, 527, 527, 552, 554, 617, 619, 620, 622, 622, 622, 628, 629, 638, 638, 661, 663, 683, 684, 757, 761, 762, 766, 776, 784, 793, 798, 843, 851, 854, 861, 878, 878, 897, 897, 979, 980, 984, 985, 1006, 1006, 1019, 1021, 1058, 1059, 1103, 1103, 1195, 1198, 1252, 1255, 1289, 1290, 1291, 1293, 1365, 1365, 1365, 1365, 1390, 1391, 1392, 1394, 1421, 1422, 1437, 1437, 1448, 1448, 1449, 1451, 1468, 1474, 1488, 1489, 1573, 1576, 1603, 1604, 1676, 1676, 1681, 1681, 2127, 2128, 2169, 2176, 3010, 3012, 3012, 3013, 3069, 3071, 3075, 3075, 3123, 3124, 3134, 3134, 3136, 3139, 3154, 3156, 3156, 3157, 3158, 3159, 3352, 3356, 3371, 3371], "q = (1/2, 1/2, 1/2)": [33, 45, 49, 54, 61, 64, 66, 68, 71, 74, 80, 83, 85, 88, 94, 94, 97, 100, 115, 121, 122, 125, 132, 140, 148, 150, 153, 153, 155, 157, 160, 167, 173, 178, 179, 183, 190, 192, 206, 213, 214, 216, 230, 233, 240, 243, 256, 257, 277, 280, 296, 297, 303, 304, 319, 319, 365, 367, 409, 409, 443, 444, 460, 461, 527, 527, 553, 553, 617, 618, 620, 622, 622, 623, 631, 634, 637, 638, 670, 671, 673, 674, 760, 760, 763, 764, 787, 788, 789, 790, 847, 848, 855, 856, 879, 879, 897, 897, 981, 981, 983, 983, 1006, 1006, 1021, 1021, 1058, 1059, 1103, 1103, 1197, 1197, 1253, 1254, 1289, 1289, 1292, 1293, 1365, 1365, 1365, 1365, 1390, 1390, 1392, 1392, 1421, 1421, 1437, 1437, 1447, 1448, 1450, 1450, 1470, 1470, 1488, 1489, 1574, 1575, 1603, 1603, 1677, 1678, 1679, 1680, 2131, 2132, 2162, 2164, 3011, 3011, 3012, 3012, 3070, 3070, 3075, 3075, 3123, 3124, 3133, 3134, 3137, 3138, 3155, 3155, 3156, 3156, 3158, 3159, 3355, 3355, 3365, 3366], "q = (1, 0, 1/2)": [35, 35, 37, 37, 51, 51, 58, 58, 76, 76, 77, 77, 82, 82, 97, 97, 97, 97, 108, 108, 112, 112, 132, 132, 147, 147, 157, 157, 161, 161, 167, 167, 174, 174, 182, 182, 191, 191, 212, 212, 217, 217, 226, 226, 248, 248, 259, 259, 277, 277, 292, 292, 311, 311, 319, 319, 368, 368, 408, 408, 445, 445, 461, 461, 523, 523, 550, 550, 617, 617, 622, 622, 623, 623, 631, 631, 639, 639, 671, 671, 678, 678, 761, 761, 766, 766, 789, 789, 790, 790, 850, 850, 857, 857, 881, 881, 900, 900, 982, 982, 985, 985, 1005, 1005, 1018, 1018, 1056, 1056, 1103, 1103, 1197, 1197, 1255, 1255, 1289, 1289, 1294, 1294, 1364, 1364, 1365, 1365, 1393, 1393, 1394, 1394, 1422, 1422, 1433, 1433, 1446, 1446, 1450, 1450, 1463, 1463, 1492, 1492, 1574, 1574, 1606, 1606, 1677, 1677, 1679, 1679, 2124, 2124, 2155, 2155, 3011, 3011, 3012, 3012, 3070, 3070, 3075, 3075, 3123, 3123, 3133, 3133, 3141, 3141, 3156, 3156, 3157, 3157, 3163, 3163, 3351, 3351, 3356, 3356], "q = (0, 0, 1/2)": [39, 39, 47, 47, 52, 52, 60, 60, 74, 74, 80, 80, 86, 86, 89, 89, 102, 102, 107, 107, 112, 112, 128, 128, 140, 140, 156, 156, 164, 164, 169, 169, 175, 175, 183, 183, 190, 190, 209, 209, 218, 218, 226, 226, 248, 248, 259, 259, 276, 276, 292, 292, 313, 313, 319, 319, 367, 367, 409, 409, 445, 445, 461, 461, 523, 523, 550, 550, 619, 619, 620, 620, 623, 623, 633, 633, 638, 638, 673, 673, 677, 677, 761, 761, 765, 765, 788, 788, 791, 791, 850, 850, 857, 857, 881, 881, 900, 900, 981, 981, 985, 985, 1005, 1005, 1018, 1018, 1056, 1056, 1103, 1103, 1196, 1196, 1255, 1255, 1289, 1289, 1295, 1295, 1364, 1364, 1365, 1365, 1392, 1392, 1394, 1394, 1423, 1423, 1433, 1433, 1446, 1446, 1449, 1449, 1463, 1463, 1492, 1492, 1574, 1574, 1606, 1606, 1678, 1678, 1678, 1678, 2124, 2124, 2156, 2156, 3011, 3011, 3012, 3012, 3070, 3070, 3075, 3075, 3126, 3126, 3137, 3137, 3139, 3139, 3156, 3156, 3157, 3157, 3159, 3159, 3351, 3351, 3357, 3357]}, "dispersion_cm-1": {"(ζ, 0, 0)": {"ζ = 0": [0, 0, 0, 44, 49, 55, 55, 57, 58, 58, 68, 69, 81, 82, 85, 97, 105, "…", 3165, 3174, 3352, 3352, 3353, 3356], "ζ = 1/2*": [9, 18, 37, 40, 46, 50, 52, 60, 61, 65, 68, 73, 80, 82, 84, "…", 3164, 3172, 3352, 3352, 3354, 3357], "ζ = 1": [8, 30, 38, 44, 48, 49, 53, 62, 63, 68, 69, 77, 78, 79, 89, "…", 3169, 3352, 3352, 3354, 3357]}, "(0, ζ, 0)": {"ζ = 0": [0, 0, 0, 44, 49, 54, 55, 58, 58, 58, 68, 69, 81, 82, 85, 97, 105, "…", 3165, 3352, 3353, 3354, 3380], "ζ = 1/2*": [29, 44, 46, 47, 52, 59, 64, 69, 74, 74, 76, 81, 83, 84, 100, "…", 3159, 3352, 3356, 3370, 3372], "ζ = 1": [8, 30, 38, 44, 48, 49, 53, 62, 63, 68, 69, 77, 78, 79, 89, "…", 3169, 3352, 3352, 3354, 3357]}, "(0, 0, ζ)": {"ζ = 0": [0, 0, 0, 44, 49, 54, 55, 57, 58, 58, 68, 69, 81, 82, 85, 97, 106, "…", 3158, 3165, 3352, 3352, 3353, 3359], "ζ = 1/4*": [23, 28, 38, 47, 53, 55, 57, 58, 65, 65, 71, 74, 78, 85, 85, "…", 3162, 3352, 3352, 3355, 3358], "ζ = 1/2": [39, 39, 47, 47, 52, 52, 60, 60, 74, 74, 80, 80, 86, 86, 89, 89, 102, 102, 107, 107, 112, 112, 128, 128, 140, 140, 156, 156, 164, 164, "…", 3156, 3156, 3157, 3157, 3159, 3159, 3351, 3351, 3357, 3357]}}, "density_of_states": {"bin_width_cm-1": 200, "percent_of_modes": [22, 12, 6, 13, 7, 6, 8, 8, 3, 0, 2, 0, 0, 0, 0, 11, 2]}, "mean_frequency_cm-1": 1061, "mean_frequency_by_element_cm-1": {"Mn": 177, "C": 834, "O": 392, "N": 651, "H": 1633}, "debye_temperature_of_the_mean_frequency_K": 2036, "widest_gap_cm-1": 832, "branch_groups": [{"branches": 56, "range_cm-1": [0, 320], "kinetic_energy_percent": {"N": 41, "C": 20, "O": 15, "H": 14}}, {"branches": 2, "range_cm-1": [364, 374], "kinetic_energy_percent": {"O": 75, "N": 16}}, {"branches": 2, "range_cm-1": [406, 419], "kinetic_energy_percent": {"O": 61, "Mn": 24}}, {"branches": 2, "range_cm-1": [443, 446], "kinetic_energy_percent": {"C": 44, "H": 29, "N": 24}}, {"branches": 2, "range_cm-1": [458, 464], "kinetic_energy_percent": {"N": 45, "C": 39, "H": 14}}, {"branches": 2, "range_cm-1": [523, 527], "kinetic_energy_percent": {"C": 60, "H": 33}}, {"branches": 2, "range_cm-1": [550, 554], "kinetic_energy_percent": {"C": 77, "H": 13}}, {"branches": 10, "range_cm-1": [617, 640], "kinetic_energy_percent": {"N": 75, "H": 14, "C": 11}}, {"branches": 4, "range_cm-1": [661, 687], "kinetic_energy_percent": {"H": 67, "N": 30}}, {"branches": 4, "range_cm-1": [757, 768], "kinetic_energy_percent": {"C": 41, "N": 31, "H": 27}}, {"branches": 4, "range_cm-1": [775, 805], "kinetic_energy_percent": {"H": 86}}, {"branches": 4, "range_cm-1": [842, 864], "kinetic_energy_percent": {"H": 94}}, {"branches": 2, "range_cm-1": [878, 882], "kinetic_energy_percent": {"H": 79, "C": 18}}, {"branches": 2, "range_cm-1": [897, 900], "kinetic_energy_percent": {"C": 65, "H": 22, "N": 13}}, {"branches": 4, "range_cm-1": [979, 988], "kinetic_energy_percent": {"H": 67, "C": 30}}, {"branches": 2, "range_cm-1": [1005, 1006], "kinetic_energy_percent": {"H": 52, "N": 25, "C": 23}}, {"branches": 2, "range_cm-1": [1015, 1021], "kinetic_energy_percent": {"H": 64, "C": 31}}, {"branches": 2, "range_cm-1": [1056, 1059], "kinetic_energy_percent": {"H": 53, "C": 46}}, {"branches": 2, "range_cm-1": [1103, 1103], "kinetic_energy_percent": {"C": 40, "H": 40, "N": 20}}, {"branches": 2, "range_cm-1": [1195, 1200], "kinetic_energy_percent": {"C": 49, "H": 29, "N": 22}}, {"branches": 2, "range_cm-1": [1252, 1258], "kinetic_energy_percent": {"C": 50, "H": 28, "N": 21}}, {"branches": 4, "range_cm-1": [1288, 1296], "kinetic_energy_percent": {"C": 55, "H": 32, "N": 13}}, {"branches": 4, "range_cm-1": [1364, 1366], "kinetic_energy_percent": {"N": 100}}, {"branches": 4, "range_cm-1": [1390, 1397], "kinetic_energy_percent": {"H": 77, "C": 21}}, {"branches": 4, "range_cm-1": [1421, 1437], "kinetic_energy_percent": {"H": 68, "C": 25}}, {"branches": 4, "range_cm-1": [1445, 1452], "kinetic_energy_percent": {"H": 80, "C": 17}}, {"branches": 2, "range_cm-1": [1460, 1474], "kinetic_energy_percent": {"H": 91}}, {"branches": 2, "range_cm-1": [1488, 1492], "kinetic_energy_percent": {"H": 47, "C": 46}}, {"branches": 2, "range_cm-1": [1573, 1576], "kinetic_energy_percent": {"C": 53, "N": 39}}, {"branches": 2, "range_cm-1": [1603, 1606], "kinetic_energy_percent": {"C": 78, "H": 13}}, {"branches": 4, "range_cm-1": [1676, 1681], "kinetic_energy_percent": {"H": 93}}, {"branches": 4, "range_cm-1": [2118, 2178], "kinetic_energy_percent": {"N": 100}}, {"branches": 4, "range_cm-1": [3010, 3013], "kinetic_energy_percent": {"H": 96}}, {"branches": 4, "range_cm-1": [3069, 3076], "kinetic_energy_percent": {"H": 91}}, {"branches": 12, "range_cm-1": [3121, 3184], "kinetic_energy_percent": {"H": 92}}, {"branches": 4, "range_cm-1": [3351, 3380], "kinetic_energy_percent": {"H": 94}}], "zero_point_energy_meV_per_atom": 197.4, "vibrational_free_energy_meV_per_atom": {"50 K": 197, "100 K": 196, "200 K": 188, "298 K": 177, "600 K": 121, "1000 K": 8}, "vibrational_entropy_J_per_K_mol_atoms": {"50 K": 1.6, "100 K": 4.4, "200 K": 9.1, "298 K": 13.0, "600 K": 22.4, "1000 K": 31.6}, "isochoric_heat_capacity_J_per_K_mol_atoms": {"50 K": 2.7, "100 K": 5.3, "200 K": 8.5, "298 K": 11.0, "600 K": 16.2, "1000 K": 19.7}, "isochoric_specific_heat_at_298_K_J_per_g_K": 1.12, "mean_on_site_force_constant_N_per_m": {"Mn": 141, "C": 805, "O": 529, "N": 671, "H": 229}, "rms_displacement_along_one_axis_at_298_K_Å": null, "rms_displacement_along_one_axis_at_0_K_Å": null, "rms_displacement_by_axis_at_298_K_Å": null}, "structure": {"cell": {"a": 20.08, "b": 7.635, "c": 7.156, "beta": 92.66}, "sites": [["Mn", "4c", 0.25, 0.25, 0], ["C", "8f", 0.0315, 0.1973, 0.7932], ["C", "8f", 0.0325, 0.1036, 0.2922], ["C", "8f", 0.0693, 0.2695, 0.3323], ["O", "8f", 0.1757, 0.064, 0.0626], ["N", "8f", 0.0629, 0.0472, 0.835], ["N", "8f", 0.1824, 0.4668, 0.0641], ["N", "8f", 0.1964, 0.4001, 0.6365], ["N", "8f", 0.2093, 0.265, 0.7097], ["H", "8f", 0.0387, 0.364, 0.4045], ["H", "8f", 0.0582, 0.3175, 0.8293], ["H", "8f", 0.0846, 0.3307, 0.2026], ["H", "8f", 0.1147, 0.2439, 0.4165], ["H", "8f", 0.1368, 0.0513, 0.9727], ["H", "8f", 0.1875, 0.0532, 0.6102]], "relaxed_in": "r²SCAN+rVV10", "starting_structure": "a measured one from the Crystallography Open Database"}, "ground_state": {"method": "r²SCAN+rVV10", "program": "dft", "energy_above_hull_meV_per_atom": 247, "magnetic_order": "antiferromagnetic"}, "notes_on_the_results": {"notes": ["The mode of 8 cm⁻¹ at the zone-boundary point q = (1, 0, 0) is within the calculation's noise of zero, and so might be imaginary.", "The zone's boundary is listed only where a wave doubles the cell. The softest mode there has 38% of its kinetic energy on N, 25% on Mn, 16% on C and 14% on O. H moves furthest.", "A mode at Γ or on the zone's boundary is too soft, beside the calculation's noise, to be sure of its frequency or that it's real, so the displacements are unsettled and may be far off, and the sums at 50 to 200 K are less sure than the rest.", "The forces are those of its calculated antiferromagnetic order at 0 K.", "The remaining notes are on the crystal's structure and ground state.", "Its volume ends 7% smaller than in the measured structure from which it began. The calculation leaves out thermal and zero-point expansion."]}, "run_times": {"this_property": ["r²SCAN+rVV10 single point, 405 runs (spin-polarised): from 39 s (58 atoms, 64 k-points) to 3.0 min (116 atoms, 32 k-points) on 16 vCPUs, summing to 9.3 h.", "PBEsol+U single point (58 atoms, 24 k-points, spin-polarised): 13 s on 16 vCPUs (AMD EPYC).", "PBEsol+U relaxation, 3 runs (58 atoms, spin-polarised): from 13 s (15 k-points, 2 steps) to 76 s (24 k-points, 15 steps) on 16 vCPUs (AMD EPYC), summing to 2.0 min.", "PBEsol+U single point with band energies, 2 runs (58 atoms, 75 k-points, spin-polarised): 66 s (bands at 101 k-points) and 77 s (bands at 83 k-points) on 16 vCPUs (AMD EPYC).", "PBEsol+U DFPT permittivity and Born charges with their ground state (58 atoms, 36 k-points, further k-points of its own for the field's response, spin-polarised): 3.4 min on 16 vCPUs (AMD EPYC).", "phonopy, phonon spectrum and thermal properties from given force constants (58 atoms): 30 s on 4 vCPUs (AMD EPYC).", "phonopy, phonon density of states from given force constants (58 atoms): 11 s on 4 vCPUs (AMD EPYC).", "phonopy, phonon dispersion from given force constants (58 atoms): 2 s on 4 vCPUs (AMD EPYC).", "Together these used 150 vCPU-hours."]}}